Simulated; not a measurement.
{"formula": "BiB2O4F", "space_group": "P3_2", "property": "point defect", "of": {"defect": "Bi vacancy"}, "method": {"name": "r²SCAN supercell at one k-point, searched from several starting structures in PBEsol, corrected for its size, and set against HSE06's band edges", "program": "VASP 6.6.1, with our DFT code for the band edges and the permittivity, and pydefect 0.10.1 for the correction", "known_error": "This sort of defect wasn't checked systematically, but donors' levels deeper than 0.1 eV were 0.4 eV from measured ones on average, and anion vacancies' 0.6 eV, and localised holes were up to 0.8 eV too deep; formation energies were 0.5 eV off for Schottky and Frenkel pairs, nearly all in halides, and a like calculation of neutral oxygen vacancies was 0.8 eV off."}, "notes": ["Charges from +3 to −3 were calculated, in a supercell of 72 atoms whose images lie 9.3 Å apart. There, at one mean-value k-point, away from Γ, VASP relaxed 62 defect structures with PBEsol, and then, with r²SCAN, the best at each charge that the defect held. A relaxation stops, often at its first step in the second functional, once it is predicted to gain under 4 meV more in the first or 8 meV in the second, and that gain is counted. One that runs out of steps may have up to 50 meV left. The size correction (after Kumagai and Oba) uses a static permittivity of 12.3 to 14.9 by axis.", "At a charge of −1 or above, the vacancy's holes can bond the anions around it in many ways. So further starting structures brought those anions together, or moved one towards the empty site. The most promising new structures, if any, were also relaxed in r²SCAN, and count where it finds them clearly lower. A still lower one isn't ruled out.", "The remaining notes are on the crystal's structure and ground state.", "With spin–orbit coupling a gap in r²SCAN is usually too narrow, so it needn't be nearer the real one than the gap without."], "caution": "Some of these results are doubtful; see the notes after them.", "structure": {"cell": {"a": 6.722, "c": 6.47}, "sites": [["Bi", "3a", 0.0393, 0.4331, 0], ["B", "3a", 0.017, 0.3965, 0.4506], ["B", "3a", 0.0237, 0.9035, 0.0018], ["O", "3a", 0.0375, 0.0946, 0.886], ["O", "3a", 0.149, 0.5914, 0.3149], ["O", "3a", 0.1529, 0.3528, 0.6007], ["O", "3a", 0.3108, 0.1089, 0.6404], ["F", "3a", 0.5763, 0.1445, 0.9025]], "relaxed_in": "r²SCAN", "starting_structure": "a measured one from the Crystallography Open Database"}, "values": {"host_band_gap_eV": 5.95, "stable_charges": [2, 1, 0, -2, -3], "further_charges_may_be_stable": true, "transition_levels": [{"charges": "+2/+1", "above_valence_band_eV": 1.02, "below_conduction_band_eV": 4.93}, {"charges": "+1/0", "above_valence_band_eV": 1.61, "below_conduction_band_eV": 4.34}, {"charges": "0/-2", "above_valence_band_eV": null, "below_conduction_band_eV": null}, {"charges": "-2/-3", "above_valence_band_eV": 2.31, "below_conduction_band_eV": 3.64, "kind": "hole localised at the defect"}], "formation_energy_with_fermi_level_at_valence_band_top_eV": {"+2": 2.29, "+1": 3.31, "0": 4.92, "-1": 6.72, "-2": 8.34, "-3": 10.64}, "formation_energy_with_fermi_level_in_mid_gap_eV": 1.72, "growth_for_these_energies": {"favours_the_defect": "most", "chemical_potentials_from_elements_at_0_K_eV": {"Bi": -2.49}, "in_equilibrium_with": ["O₂ gas at 1000 K and 1 bar", "solid BiF₃ from the Materials Project", "solid B₂O₃ from the Materials Project"]}, "opposite_growth": {"chemical_potentials_from_elements_at_0_K_eV": {"Bi": 0.0}, "in_equilibrium_with": ["elemental Bi"], "adds_to_formation_energy_eV": 2.49}, "unpaired_electrons": {"+2": 1, "+1": 0, "0": 1, "-2": 1, "-3": 0}, "capture_of_a_carrier": {"charge_before": -2, "captures": "electron", "zero_phonon_line_eV": 3.64, "relaxation_energy_eV": 1.48, "mean_phonon_energy_meV": 112, "huang_rhys_factor": null, "classical_barrier_to_nonradiative_capture_eV": 0.8, "emission_peak_if_radiative_eV": 2.17, "emission_width_at_300_K_eV": 0.97}}, "ground_state": {"method": "r²SCAN", "program": "our DFT code", "energy_above_hull_meV_per_atom": 0, "magnetic_order": "none"}, "notes_on_the_results": {"notes": ["Aligned by the mean electrostatic potential, HSE06's valence-band top lies 0.77 eV below r²SCAN's, and its conduction-band bottom 0.26 eV above r²SCAN's, whose gap is 4.92 eV with the supercell's settings. These values leave out spin–orbit coupling, which narrows the ground state's gap by 0.91 eV. Unless it is said below, a deep level stays put while those edges move, so its depth changes by that edge's shift.", "The level (0/−2) isn't settled, since if the localised hole comes out too deep, it comes out too near the valence band. The crossing (0/−3) doesn't depend on that, and lies 1.91 eV above the valence-band top. At the level (−2/−3) the hole is localised on a single O (one with 2 B neighbours). Its energy is taken from the orbital that it empties, in the distorted cell with that orbital filled, since r²SCAN would spread it out, and moves with the valence-band top from r²SCAN to HSE06.", "At a charge of −3, its 5 nearest O (at first 2.19 to 2.47 Å away) move by up to 0.3 Å outwards and 0.1 Å inwards. At a charge of 0, with one unpaired electron and 89% of the atoms' spin on two O, one O atom nearby moves 1.2 Å towards the site, and then has 1 O at 1.33 Å. At a charge of +1, one O atom nearby moves 2.5 Å, into the empty site, and then has 2 O at 1.42 to 1.49 Å. At a charge of +2, with one unpaired electron and 89% of the atoms' spin on three O, one O atom nearby moves 2.5 Å, into the empty site, and then has 2 O at 1.36 Å. At a charge of −2 the defect has the localised hole. 74% of its orbital is on one O, with 9% on another O nearby. The first O's 2 bonds to B, of 1.40 Å, lengthen by 0.11 Å. The O moves 0.27 Å relative to those neighbours.", "At a charge of −1 it or the atoms near it can rearrange, but the best such structure that was found misses being stable by 0.09 eV where it comes nearest: its 5 nearest O (at first 2.19 to 2.47 Å away) move by up to 0.2 Å outwards and 0.3 Å inwards, and two O have formed a bond of 1.47 Å.", "At a charge of −2 the defect can capture an electron from the conduction-band bottom, which frees 3.64 eV. The atoms then move, by 6.8 amu^½ Å in mass-weighted distance, and give 1.48 eV to phonons, so the emission peaks at 2.17 eV. Of that relaxation, 0.45 eV is the correction for the cell's size, mostly for the ions' polarisation beyond it. The motion and its forces are only those within the cell. By the forces that set off that motion, the phonons' mean energy is 112 meV, and so the Huang–Rhys factor is 13. That makes the band 0.96 eV wide at half its height in the cold, and 0.97 eV at 300 K. The two states' parabolas cross 0.80 eV up, which is the classical barrier to capture without light. Any error in HSE06's gap passes into these energies. Stiff modes rule the phonons' mean energy, and far softer ones the atoms' motion, so that Huang–Rhys factor can't be trusted. The electron is taken from its band's edge, though by this method it first traps itself in this crystal, by 1.07 eV, which would lower the zero-phonon line by as much. In our tests in GaN, this method's emission peaks were 0.15 to 0.9 eV too low.", "By this method a hole also traps itself in the perfect crystal, by 0.90 eV, so no more than the rest of its depth binds it to the defect.", "These numbers aren't settled, and are only for information. Counted from the valence-band top, the runs put the level (0/−2) at 1.71 eV.", "With the Fermi level at the valence-band top, the formation energy is 3.41 eV at a charge of +3. By these runs that charge is never stable, and in a larger cell the defect may not keep it.", "F₂ and O₂ are taken as no richer than at 1000 K and 1 bar, and all else is at 0 K. With the Fermi level less than 2.40 eV below the conduction-band bottom its energy is below zero, so it would form until it had pushed the Fermi level back.", "The size correction reaches 2.7 eV, so the energy at a charge of −3 is less sure. By this method, the last hole at a charge of +2 is bound hardly more deeply, if at all, than one that traps itself in the perfect crystal, which gains 0.90 eV with its self-interaction avoided. So it may belong or pass to the host, and that charge may not be stable. Only the nearest neighbours are listed, so longer bonds may be left out. In such a compound of Bi, HSE06's gap may be too wide as well as too narrow, and the levels' depths err with it. The edges' error also passes into the formation energies of charged states, and of those with a shallow or localised carrier.", "The remaining notes are on the crystal's structure and ground state.", "Without spin–orbit coupling, a wide gap in r²SCAN of an oxide of Bi is typically within about 10% of the measured edge of absorption."]}, "run_times": {"this_property": ["Our DFT code, r²SCAN single point (24 atoms, 4×4×4 k-mesh): 18 s on 4 vCPUs (AMD EPYC).", "Our DFT code, HSE06 single point with band energies (24 atoms, 3×3×3 k-mesh, bands at 4 k-points): 93 s on 16 vCPUs (AMD EPYC).", "Our DFT code, r²SCAN single point with band energies (24 atoms, 96 k-points, bands at 4 k-points): 23 s on 4 vCPUs (AMD EPYC).", "Our DFT code, r²SCAN DFPT Γ-point phonons, permittivity and Born charges with their ground state (24 atoms, 4×4×4 k-mesh, further k-points of its own for the field's response): 48 s on 16 vCPUs (AMD EPYC).", "pydefect, finite-size charge corrections, 83 runs: 2 to 6 s each on 4 vCPUs, summing to 3.3 min.", "Its runs, timed or not, include those on the perfect crystal, and any on an element, but not those behind its hull of competing phases."]}}